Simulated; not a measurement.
{"formula": "ScVO4", "space_group": "Cmcm", "property": "Seebeck coefficient against doping and temperature", "of": {"carriers": "electrons"}, "method": {"name": "Boltzmann equation at a constant relaxation time, on r²SCAN's bands with spin–orbit coupling", "program": "The DFT code and BoltzTraP2 26.3.1", "known_error": "In our only tests with gaps over 1 eV in r²SCAN, on three oxides and TiCoSb, whose gaps reach 2.2 eV, it fell short of all 14 measured coefficients, typically by a third."}, "notes": ["BoltzTraP2 interpolated the bands from 158 k-points that symmetry leaves distinct, and misses further points near the edges by about 1 meV.", "Each mass is that of one parabolic band with as many electrons and the same conductivity or Seebeck coefficient.", "The values without an axis are for grains of all orientations side by side.", "While one sign of carrier conducts, the coefficient depends on how the relaxation time changes with energy, and not on its length. The second set of values has scattering in proportion to the density of states, which in doped crystals missed measurements by more, nearly always falling short, and sometimes had the wrong sign.", "Doping only moves the Fermi level in the static crystal's bands, which is crude at 10²¹ per cm³. Phonon drag and polarons are left out, and whether the crystal can be so doped or so heated isn't calculated.", "The remaining notes are on the crystal's structure and ground state.", "In our tests on thirteen oxides of pentavalent V, the gap in r²SCAN was from 13% narrower than the measured one to 30% wider, and more often wider."], "caution": "Some of these results are doubtful; see the notes after them.", "values": {"net_doping_per_cm3": [1e+18, 1e+19, 1e+20, 1e+21], "seebeck_coefficient_microvolt_per_K": {"300 K": [-527, -331, -151, -58], "600 K": [-633, -436, -246, -106], "900 K": [-705, -507, -313, -147]}, "seebeck_coefficient_with_scattering_by_density_of_states_microvolt_per_K": {"300 K": [-471, -276, -105, -5], "600 K": [-560, -363, -172, -24], "900 K": [-620, -422, -227, -57]}, "seebeck_coefficient_by_axis_microvolt_per_K": {"a": {"300 K": [-526, -330, -150, -49], "600 K": [-625, -428, -237, -91], "900 K": [-690, -492, -298, -128]}, "b": {"300 K": [-528, -332, -153, -68], "600 K": [-642, -445, -257, -120], "900 K": [-718, -520, -326, -158]}, "c": {"300 K": [-527, -331, -152, -61], "600 K": [-637, -440, -251, -117], "900 K": [-718, -520, -327, -167]}}, "conductivity_over_relaxation_time_1e18_per_ohm_m_s": {"300 K": [0.023, 0.23, 2.2, 18], "600 K": [0.02, 0.2, 2.0, 16], "900 K": [0.016, 0.16, 1.6, 13]}, "conductivity_over_relaxation_time_by_axis_1e18_per_ohm_m_s": {"a": {"300 K": [0.035, 0.35, 3.4, 25], "600 K": [0.03, 0.3, 2.9, 21], "900 K": [0.023, 0.23, 2.2, 17]}, "b": {"300 K": [0.022, 0.22, 2.1, 19], "600 K": [0.02, 0.2, 2.0, 17], "900 K": [0.017, 0.17, 1.7, 14]}, "c": {"300 K": [0.012, 0.12, 1.1, 9.4], "600 K": [0.011, 0.11, 1.0, 8.6], "900 K": [0.0088, 0.088, 0.86, 7.2]}}, "fermi_level_above_the_conduction_band_bottom_eV": {"300 K": [-0.09, -0.03, 0.05, 0.22], "600 K": [-0.25, -0.13, 0.0, 0.19], "900 K": [-0.44, -0.26, -0.07, 0.15]}, "conductivity_mass_in_electron_masses": {"300 K": [1.2, 1.2, 1.3, 1.6], "600 K": [1.4, 1.4, 1.4, 1.8], "900 K": [1.7, 1.7, 1.8, 2.2]}, "seebeck_mass_in_electron_masses": {"300 K": [1.3, 1.3, 1.3, 2.0], "600 K": [1.5, 1.5, 1.5, 1.9], "900 K": [1.7, 1.7, 1.8, 2.0]}, "highest_power_factor_over_relaxation_time_1e10_W_per_m_K2_s": {"300 K": 6.0, "600 K": 18, "900 K": 27}, "doping_at_that_power_factor_per_cm3": {"300 K": 1e+21, "600 K": 9e+20, "900 K": 9e+20}, "seebeck_coefficient_at_that_power_factor_microvolt_per_K": {"300 K": -58, "600 K": -113, "900 K": -154}, "with_a_coefficient_of_at_least_100_microvolt_per_K": {"highest_power_factor_over_relaxation_time_1e10_W_per_m_K2_s": {"300 K": 5.1}, "doping_at_that_power_factor_per_cm3": {"300 K": 2e+20}, "seebeck_coefficient_at_that_power_factor_microvolt_per_K": {"300 K": -120}}, "gap_of_these_bands_eV": 3.44}, "structure": {"cell": {"a": 5.682, "b": 8.43, "c": 6.518}, "sites": [["Sc", "4a", 0, 0, 0], ["V", "4c", 0, 0.3599, 0.25], ["O", "8f", 0, 0.2449, 0.0433], ["O", "8g", 0.24, 0.9752, 0.25]], "relaxed_in": "r²SCAN", "starting_structure": "a calculated one from the Open Quantum Materials Database"}, "ground_state": {"method": "r²SCAN", "program": "dft", "energy_above_hull_meV_per_atom": 13, "magnetic_order": "none"}, "notes_on_the_results": {"notes": ["The bands have a gap of 3.44 eV, against a gap of 3.44 eV without spin–orbit coupling.", "Within 0.3 eV of their bottom, the conduction bands have minima at Γ (one valley) and at the zone-boundary point k = (0, 1, 0) (one valley, 0.17 eV higher). Here k is in the reciprocal axes of the conventional cell. Valleys with a barrier of under 15 meV between them count as one.", "The highest power factor is sought among the dopings of 10¹⁷ to 10²¹ per cm³ that give the coefficient the carriers' own sign, and leave the Fermi level within 0.5 eV of the gap. At 300 K it is still rising at one of those limits. At 300 K its coefficient is under 100 μV/K in size, so the carriers' own conduction of heat would leave a poor thermoelectric.", "The remaining notes are on the crystal's structure and ground state.", "The crystal lies 13 meV per atom above another structure of this formula, a measured one (COD 4501809) in space group I4_1/amd."]}, "run_times": {"this_property": ["r²SCAN+SOC single point with band energies, 3 runs (12 atoms, 60 k-points): from 6 s (bands at 19 k-points) to 23 s (bands at 115 k-points) on 16 vCPUs, summing to 37 s.", "BoltzTraP2, band interpolation and Boltzmann transport (12 atoms, 14 bands, 158 irreducible k-points): 8 s on 4 vCPUs (AMD EPYC).", "BoltzTraP2, band interpolation and search for valleys (12 atoms, 14 bands, 158 irreducible k-points): 4 s on 4 vCPUs (AMD EPYC).", "Together these used 11 vCPU-minutes."]}}